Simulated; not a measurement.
{"series": "On surfaces of ZnF₂, Al(CH₃)₃ hands one CH₃ to a metal atom, and leaves with one of the surface's halogen atoms", "what_changes": "the face or the site", "about": "These values are gathered from the members' own records, and the series may have further members that aren't given here. A pair of members is compared in the methods that have both. The methods disagree on it if two put it in opposite orders, each by more than any stated margin, and it's otherwise too close to tell if one is within that margin. Signs are counted likewise. A percentage is null where the mean size is within the margin. Agreement between methods doesn't show that they're right.", "quantities": [{"quantity": "the adsorption energy, in eV", "methods_and_checks": ["A model of a step in thermal atomic layer etching. Materials and reagents are varied systematically, so this pair needn't be a known or workable etch. A star marks what is bound to the surface. Each gas is the one written molecule, though some would condense or form dimers, as those of Al and Ga do strongly. Plane-wave PAW DFT on slabs in the DFT code, with no zero-point terms. A learned potential proposed the structures, r²SCAN+rVV10 converged them, and any other method is a single point on those. This sort missed our check against the temperatures at which chlorosilanes begin to exchange Cl for F on fluoride powders, which tests only an order. Over 14 cases, the path's highest point over the free reagent in r²SCAN+rVV10 put 16 of 22 like pairs (73%) in the measured order, where the mark was 75% and chance gives 50%. No other reagent or sort of surface was tested. Si(CH₃)₄, which doesn't react, lay above SiCl₄ on 5 of the 5 fluorides that have both values, where the mark was 5 of 6. No single step's measured barrier was found. RPBE has no dispersion term, so can put a state that dispersion binds, as it does a large adsorbed molecule, far too high. The methods' agreement is therefore also counted without it. A search with twice the effort and another seed led DFT to a highest saddle or a product over 0.1 eV lower in 8 of 28 repeated cases (by up to 1.19 eV), and to another sort of outcome in 3. On bare oxides alone, it found a lower one in 4 of 7. "], "members": [{"member": "ZnF₂(110)", "note": "F* + Al(CH₃)₃ → CH₃* + AlF(CH₃)₂. The gas is bound as an adduct, by its Al to the surface's F. Its own record lists a doubt.", "r²SCAN+rVV10": -1.81, "HSE06-D3(BJ)": -1.57, "rev-vdW-DF2": -1.38, "RPBE": -0.08, "ωB97M-V": -1.68}, {"member": "ZnF₂(110) with one added ZnF₂ unit", "note": "F* + Al(CH₃)₃ → CH₃* + AlF(CH₃)₂. The gas is bound as an adduct, by its Al to the surface's F. Its own record lists a doubt.", "r²SCAN+rVV10": -2.16, "HSE06-D3(BJ)": -2.1, "rev-vdW-DF2": -1.98, "RPBE": -1.23, "ωB97M-V": -2.08}], "agreement": {"margin": 0.03, "all methods but RPBE": {"on_each_member's_sign": {"agree": 2, "disagree": 0}, "on_each_pair's_order": {"agree": 1, "disagree": 0}}, "all methods": {"on_each_member's_sign": {"agree": 2, "disagree": 0}, "on_each_pair's_order": {"agree": 1, "disagree": 0}}, "HSE06-D3(BJ) against r²SCAN+rVV10": {"on_each_member's_sign": {"agree": 2, "disagree": 0}, "on_each_pair's_order": {"agree": 1, "disagree": 0}, "mean_difference": 0.15, "mean_absolute_difference_as_percent_of_the_mean_size": 7.6, "mean_absolute_difference_in_changes_between_members_as_percent_of_their_mean_size": 51.4}, "rev-vdW-DF2 against r²SCAN+rVV10": {"on_each_member's_sign": {"agree": 2, "disagree": 0}, "on_each_pair's_order": {"agree": 1, "disagree": 0}, "mean_difference": 0.305, "mean_absolute_difference_as_percent_of_the_mean_size": 15.4, "mean_absolute_difference_in_changes_between_members_as_percent_of_their_mean_size": 71.4}, "ωB97M-V against r²SCAN+rVV10": {"on_each_member's_sign": {"agree": 2, "disagree": 0}, "on_each_pair's_order": {"agree": 1, "disagree": 0}, "mean_difference": 0.105, "mean_absolute_difference_as_percent_of_the_mean_size": 5.3, "mean_absolute_difference_in_changes_between_members_as_percent_of_their_mean_size": 14.3}, "RPBE against r²SCAN+rVV10": {"on_each_member's_sign": {"agree": 2, "disagree": 0}, "on_each_pair's_order": {"agree": 1, "disagree": 0}, "mean_difference": 1.33, "mean_absolute_difference_as_percent_of_the_mean_size": 67.0, "mean_absolute_difference_in_changes_between_members_as_percent_of_their_mean_size": 228.6}}}, {"quantity": "the reaction energy, in eV", "methods_and_checks": ["A model of a step in thermal atomic layer etching. Materials and reagents are varied systematically, so this pair needn't be a known or workable etch. A star marks what is bound to the surface. Each gas is the one written molecule, though some would condense or form dimers, as those of Al and Ga do strongly. Plane-wave PAW DFT on slabs in the DFT code, with no zero-point terms. A learned potential proposed the structures, r²SCAN+rVV10 converged them, and any other method is a single point on those. This sort missed our check against the temperatures at which chlorosilanes begin to exchange Cl for F on fluoride powders, which tests only an order. Over 14 cases, the path's highest point over the free reagent in r²SCAN+rVV10 put 16 of 22 like pairs (73%) in the measured order, where the mark was 75% and chance gives 50%. No other reagent or sort of surface was tested. Si(CH₃)₄, which doesn't react, lay above SiCl₄ on 5 of the 5 fluorides that have both values, where the mark was 5 of 6. No single step's measured barrier was found. RPBE has no dispersion term, so can put a state that dispersion binds, as it does a large adsorbed molecule, far too high. The methods' agreement is therefore also counted without it. A search with twice the effort and another seed led DFT to a highest saddle or a product over 0.1 eV lower in 8 of 28 repeated cases (by up to 1.19 eV), and to another sort of outcome in 3. On bare oxides alone, it found a lower one in 4 of 7. "], "members": [{"member": "ZnF₂(110)", "note": "F* + Al(CH₃)₃ → CH₃* + AlF(CH₃)₂. The surface after is in the lowest form that was found with the ligand on that atom, and not the path's own. In that form the metal atom has moved by 1.6 Å, and the value includes that. Its own record lists a doubt.", "r²SCAN+rVV10": 0.03, "rev-vdW-DF2": -0.37, "RPBE": -0.65, "HSE06-D3(BJ)": -0.12, "ωB97M-V": -0.01}, {"member": "ZnF₂(110) with one added ZnF₂ unit", "note": "F* + Al(CH₃)₃ → CH₃* + AlF(CH₃)₂. Its own record lists a doubt.", "r²SCAN+rVV10": -0.75, "HSE06-D3(BJ)": -0.94, "rev-vdW-DF2": -1.15, "RPBE": -1.51, "ωB97M-V": -0.81}], "agreement": {"margin": 0.03, "all methods but RPBE": {"on_each_member's_sign": {"agree": 1, "disagree": 0, "too_close_to_tell": 1}, "on_each_pair's_order": {"agree": 1, "disagree": 0}}, "all methods": {"on_each_member's_sign": {"agree": 1, "disagree": 0, "too_close_to_tell": 1}, "on_each_pair's_order": {"agree": 1, "disagree": 0}}, "rev-vdW-DF2 against r²SCAN+rVV10": {"on_each_member's_sign": {"agree": 1, "disagree": 0, "too_close_to_tell": 1}, "on_each_pair's_order": {"agree": 1, "disagree": 0}, "mean_difference": -0.4, "mean_absolute_difference_as_percent_of_the_mean_size": 102.6, "mean_absolute_difference_in_changes_between_members_as_percent_of_their_mean_size": 0.0}, "HSE06-D3(BJ) against r²SCAN+rVV10": {"on_each_member's_sign": {"agree": 1, "disagree": 0, "too_close_to_tell": 1}, "on_each_pair's_order": {"agree": 1, "disagree": 0}, "mean_difference": -0.17, "mean_absolute_difference_as_percent_of_the_mean_size": 43.6, "mean_absolute_difference_in_changes_between_members_as_percent_of_their_mean_size": 5.1}, "ωB97M-V against r²SCAN+rVV10": {"on_each_member's_sign": {"agree": 1, "disagree": 0, "too_close_to_tell": 1}, "on_each_pair's_order": {"agree": 1, "disagree": 0}, "mean_difference": -0.05, "mean_absolute_difference_as_percent_of_the_mean_size": 12.8, "mean_absolute_difference_in_changes_between_members_as_percent_of_their_mean_size": 2.6}, "RPBE against r²SCAN+rVV10": {"on_each_member's_sign": {"agree": 1, "disagree": 0, "too_close_to_tell": 1}, "on_each_pair's_order": {"agree": 1, "disagree": 0}, "mean_difference": -0.72, "mean_absolute_difference_as_percent_of_the_mean_size": 184.6, "mean_absolute_difference_in_changes_between_members_as_percent_of_their_mean_size": 10.3}}}]}